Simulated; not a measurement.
{"formula": "Cs2Zn3ScF12", "space_group": "R-3m", "property": "optical response and colour of a metal", "method": {"name": "r²SCAN", "program": "dft", "known_error": "In our tests on 21 metals, its reflectance near 633 nm missed the measured one by 4 percentage points in the median, but by 19 to 28 in copper, TiN and AuAl₂, and in an earlier test by 38 in VN."}, "notes": ["The spectrum is that of independent particles, without local fields or spin–orbit coupling. The free electrons' damping isn't calculated, but taken as 0.1 eV. The transitions between bands are smeared by 0.1 eV, and their lifetimes, which would smooth peaks and dips, are left out.", "A reflectance is a flat surface's at normal incidence, and the colour is that of its mirror reflection in daylight. They and ε are means over polarisations. The film is free-standing and has that mean ε, and the sunlight is AM1.5G. The sphere is far smaller than the wavelength, and a value for a range is a mean over photon energy.", "The lowest plasmon is taken as the first energy at which ε₁ rises through zero with an ε₂ under 2, or under 5 if that zero is sharp. The strongest peak of energy loss can lie far higher."], "caution": "The crystal's structure or ground state is in some doubt; see the notes after the results.", "structure": {"cell": {"a": 7.285, "c": 18.686}, "sites": [["Cs", "6c", 0, 0, 0.3816], ["Zn", "9d", 0.5, 0, 0.5], ["Sc", "3a", 0, 0, 0], ["F", "18h", 0.1291, 0.8709, 0.184], ["F", "18h", 0.1332, 0.8668, 0.9405]], "relaxed_in": "r²SCAN", "starting_structure": "a calculated one from the Alexandria database"}, "values": {"unscreened_plasma_energy_of_free_electrons_eV": 1.35, "least_unscreened_plasma_energy_over_polarisations_eV": 0.09, "polarisation_of_plasmon_and_onset": "across c", "lowest_plasmon_eV": 1.22, "interband_onset_eV": null, "width_of_clear_window_above_plasmon_eV": 6.85, "reflectance_percent": {"450 nm": 2, "550 nm": 3, "633 nm": 3, "650 nm": 3}, "permittivity_at_633_nm": {"ε1": 1.6, "ε2": 0.57}, "interband_ε2": {"0.5 eV": 8.1, "0.75 eV": 1.6, "1 eV": 0.13, "1.25 eV": 0.19, "1.5 eV": 0.4, "2 eV": 0.57, "3 eV": 0.1, "5 eV": 0.02}, "colour_CIELAB": {"L*": 19, "a*": 5, "b*": 3, "C*": 6}, "sunlight_absorbed_by_an_opaque_piece_percent": 86, "daylight_through_a_10_nm_film_percent": 95, "width_of_hyperbolic_range_eV": 0.55, "absorption_of_a_small_sphere_in_water_um2_per_um3": {"400 to 700 nm": 3.2, "700 to 1350 nm": 6.5}, "mean_interband_ε2_from_800_to_2500_nm": 1.5}, "ground_state": {"method": "r²SCAN", "program": "dft", "energy_above_hull_meV_per_atom": 0, "magnetic_order": "none"}, "notes_on_the_results": {"notes": ["The free electrons' plasma energy is 1.35 eV (1.6 across c and 0.1 along c). The plasmon is given for light polarised across c, where the crystal conducts best. With the transitions between bands, the lowest plasmon lies at 1.22 eV, where that polarisation's ε₁ rises through zero and ε₂, with the free electrons' part, is 0.36. By axis, the lowest plasmons are: 1.22 eV across c and none under 8 eV along c.", "Up to 8 eV, the mean ε₂ of the transitions between bands has local peaks of 8.2 at 0.5 eV and 0.56 at 1.8 eV. For light polarised across c, the ε₂ of the transitions between bands is already over 1 at 0.3 eV, the lowest energy that is looked at, so no onset is given. But it falls under 1 higher up. Counting only energies below 5 eV, it stays there longest from 0.83 eV, and that stretch ends at 8.07 eV. It stays under 1 from the plasmon up to 8.07 eV, which is a clear window of 6.85 eV.", "Between 0.5 and 5 eV, a small sphere of it in water absorbs with its most prominent peak at 0.90 eV, where its cross-section for each volume is 81 μm² per μm³ and ε is −3.4 + 0.78i for the polarisation that absorbs most. The sphere's plasmon needs ε₁ near −3.5 and a small ε₂.", "From 0.62 eV to 1.17 eV the crystal is hyperbolic: ε₁ is negative for one polarisation and positive for another, and in both larger in size than ε₂. The loss matters least at 0.92 eV, where ε is −3.0 + 0.67i across c and 2.3 + 0.02i along c. Its lower end is set by the negative ε₁, and just beyond it ε is −9.2 + 9.5i across c. Its upper end is set by the negative ε₁, and just beyond it ε is −0.26 + 0.33i across c.", "The remaining notes are on the crystal's structure and ground state.", "The ground state's Fermi level lies about 0.4 eV below a gap of about 5.7 eV, with 1 hole between them for every 18 atoms.", "By the formula's charges, its anions' p bands have holes, which r²SCAN tends to spread too far. A real crystal would probably trap those, on single anions or between two, and so have a gap."]}, "run_times": {"this_property": ["r²SCAN single point with independent-particle optics (18 atoms, 6×6×6 k-mesh, 166 bands, k·p interpolation between the k-points): 2.6 min on 4 vCPUs (Intel Xeon)."]}}